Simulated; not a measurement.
{"formula": "NdCuO2", "space_group": "R-3m", "property": "electronic permittivity and Born charges", "method": {"name": "HSE06 perturbation theory, with the ions held, on the structure from r²SCAN", "program": "our DFT code", "known_error": "In our tests of HSE06 on 19 crystals without moments, the electronic permittivity was typically 2% from the measured one, and at worst 35% too low, but no tested crystal had 4f in the core."}, "notes": ["The indices and the reflectance, at normal incidence, hold well below the gap and above the vibrations, and the polarisability is by Clausius and Mossotti's relation. A single permittivity is a mean over directions, and the single index and the reflectance follow from the mean electronic permittivity. The principal indices are listed lowest first, and the birefringence is their spread.", "Tensors have x along a and y in the plane of a and b, and a Born tensor is that of the atom at its site's listed position, with a row for each direction of the field.", "The structure's stability wasn't tested in HSE06.", "The remaining notes are on the crystal's structure and ground state.", "Nd is calculated as trivalent, with its 4f electrons held in the core, so their moment and levels are left out. Its PAW file is pslibrary's, regenerated with an added f projector that was set by agreement with VASP.", "r²SCAN binds monovalent Cu in oxides too weakly against divalent Cu and the metal, by about 0.1 eV for each Cu atom in our test against measurement. So it makes Cu₂O unstable against CuO and Cu, though the real one is stable.", "r²SCAN puts Cu's and Ag's filled d levels too high, so such a compound's gap is typically 0.8 to 1.5 eV too narrow, and can close."], "structure": {"cell": {"a": 3.746, "c": 17.009}, "sites": [["Nd", "3a", 0, 0, 0], ["Cu", "3b", 0, 0, 0.5], ["O", "6c", 0, 0, 0.3943]], "relaxed_in": "r²SCAN", "starting_structure": "a measured one from the Crystallography Open Database"}, "values": {"electronic_permittivity": 4.08, "refractive_index": 2.02, "principal_refractive_indices": [1.93, 2.064, 2.064], "birefringence": 0.134, "reflectance_below_the_gap": 0.114, "electronic_polarisability_Å3_per_formula_unit": 8.34, "electronic_permittivity_tensor": [[4.26, 0, 0], [0, 4.26, 0], [0, 0, 3.72]], "born_charges_e": [{"site": "Nd", "mean": 4.05, "tensor": [[4.46, 0, 0], [0, 4.46, 0], [0, 0, 3.23]]}, {"site": "Cu", "mean": 0.33, "tensor": [[-0.17, 0, 0], [0, -0.17, 0], [0, 0, 1.33]]}, {"site": "O", "mean": -2.19, "tensor": [[-2.14, 0, 0], [0, -2.14, 0], [0, 0, -2.28]]}]}, "ground_state": {"method": "r²SCAN", "program": "our DFT code", "energy_above_hull_meV_per_atom": 38, "magnetic_order_without_4f_moments": "none"}, "run_times": {"this_property": ["Our DFT code, HSE06 single point (4 atoms, 64 k-points): 13 s on 16 vCPUs (AMD EPYC).", "Our DFT code, HSE06 DFPT permittivity and Born charges with their ground state (4 atoms, 64 k-points, 256-point k-mesh for the field's response in a reduced basis, 1,568-point k-mesh for the sum of the electric susceptibility, 4×4×4 k-mesh for the exact exchange in that response): 5.5 min on 32 vCPUs (AMD EPYC).", "Together these used 3.0 vCPU-hours."]}}